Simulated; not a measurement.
{"formula": "KCaP3O9", "space_group": "P-6c2", "property": "electronic permittivity and Born charges", "method": {"name": "HSE06 perturbation theory, with the ions held, on the structure from r²SCAN", "program": "dft", "known_error": "In our tests of HSE06 on 19 crystals without moments, the electronic permittivity was typically 2% from the measured one, and at worst 35% too low."}, "notes": ["The indices and the reflectance, at normal incidence, hold well below the gap and above the vibrations, and the polarisability is by Clausius and Mossotti's relation. A single permittivity is a mean over directions, and the single index and the reflectance follow from the mean electronic permittivity. The principal indices are listed lowest first, and the birefringence is their spread.", "Tensors have x along a and y in the plane of a and b, and a Born tensor is that of the atom at its site's listed position, with a row for each direction of the field. An element's sites are numbered in the structure's order.", "The structure's stability wasn't tested in HSE06.", "The remaining notes are on the crystal's structure and ground state.", "The gap in r²SCAN is typically 20 to 30% too narrow, by our tests."], "structure": {"cell": {"a": 6.813, "c": 10.429}, "sites": [["K", "2a", 0, 0, 0], ["Ca", "2c", "1/3", "2/3", 0], ["P", "6k", 0.4352, 0.0641, 0.25], ["O", "6k", 0.4402, 0.3016, 0.25], ["O", "12l", 0.0541, 0.3845, 0.1275]], "relaxed_in": "r²SCAN", "starting_structure": "a measured one from the Crystallography Open Database"}, "values": {"electronic_permittivity": 2.25, "refractive_index": 1.5, "principal_refractive_indices": [1.498, 1.499, 1.499], "birefringence": 0.001, "reflectance_below_the_gap": 0.04, "electronic_polarisability_Å3_per_formula_unit": 14.7, "electronic_permittivity_tensor": [[2.25, 0, 0], [0, 2.25, 0], [0, 0, 2.24]], "born_charges_e": [{"site": "K", "mean": 1.22, "tensor": [[1.24, 0, 0], [0, 1.24, 0], [0, 0, 1.18]]}, {"site": "Ca", "mean": 2.51, "tensor": [[2.37, 0, 0], [0, 2.37, 0], [0, 0, 2.79]]}, {"site": "P", "mean": 3.43, "tensor": [[3.14, 0.21, 0], [0.38, 4.02, 0], [0, 0, 3.14]]}, {"site": "O1", "mean": -1.66, "tensor": [[-1.12, 0.36, 0], [0.27, -3.09, 0], [0, 0, -0.79]]}, {"site": "O2", "mean": -1.51, "tensor": [[-1.51, -0.18, 0.64], [-0.18, -1.17, 0.18], [0.48, 0.18, -1.84]]}]}, "ground_state": {"method": "r²SCAN", "program": "dft", "energy_above_hull_meV_per_atom": 1, "magnetic_order": "none"}, "run_times": {"this_property": ["HSE06 single point (28 atoms, 18 k-points): 19 s on 16 vCPUs (AMD EPYC).", "HSE06 DFPT permittivity and Born charges with their ground state (28 atoms, 18 k-points, further k-points of its own for the field's response): 69 s on 32 vCPUs (AMD EPYC).", "Together these used 42 vCPU-minutes."]}}